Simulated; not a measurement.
{"formula": "Y2Ni4Ga3Sn", "space_group": "P-4m2", "property": "relaxed structure and formation energy", "method": {"name": "r²SCAN", "program": "dft", "known_error": "On magnetic metals in our tests, it missed measured formation enthalpies by 0.08 eV per atom and volumes by 2% on average. Its competing phases and elements may have used any of our builds. Put on one zero, their energies agreed within 0.13 meV per atom in nine of ten, but about one magnetic run in fifty ended in another state."}, "notes": ["A learned potential took the relaxation's first steps, and DFT finished it. No distortion of lower symmetry was looked for, except any that an order of spins or orbitals brings, so the crystal may be unstable against one.", "The values with spin–orbit coupling rest on a further run, with no atom moved and the spins started along c. All the others leave it out.", "The hull is built from a list of measured and predicted phases of these elements, in the same method. Most of those were relaxed by a learned potential and then loosely by DFT, which in a few left the potential's cell as it was.", "In our tests the cohesive energies of 22 transition metals missed by 0.4 eV per atom on average, and a compound carries its elements' errors in proportion.", "The states at the Fermi level are averaged over about 0.1 eV.", "A label such as Ni1 counts that element's sites, in the structure's order.", "Our list of phases has no other structure of this formula, so none was compared.", "r²SCAN puts grey tin, the reference for Sn, about 0.1 eV per atom too far below white tin, the metal (against the real difference in Mehl et al., arXiv:2010.07168). So a metal's formation energy can be about 0.1 eV too high for each Sn atom, as our fit to measured intermetallics also finds, with a wide scatter. That changes its energy above the hull only where elemental Sn is a competing phase."], "caution": "Some of these results are doubtful; see the notes after them.", "structure": {"cell": {"a": 4.107, "c": 9.92}, "sites": [["Y", "2g", 0, 0.5, 0.2387], ["Ni", "1a", 0, 0, 0], ["Ni", "1b", 0.5, 0.5, 0], ["Ni", "2g", 0, 0.5, 0.6446], ["Ga", "1c", 0.5, 0.5, 0.5], ["Ga", "2g", 0, 0.5, 0.8796], ["Sn", "1d", 0, 0, 0.5]], "relaxed_in": "r²SCAN", "before_relaxation": {"source": "a calculated one from the Alexandria database", "space_group": "P-4m2", "cell": {"a": 4.112, "c": 10.158}, "sites": [["Y", "2g", 0, 0.5, 0.2406], ["Ni", "1a", 0, 0, 0], ["Ni", "1b", 0.5, 0.5, 0], ["Ni", "2g", 0, 0.5, 0.6464], ["Ga", "1c", 0.5, 0.5, 0.5], ["Ga", "2g", 0, 0.5, 0.8778], ["Sn", "1d", 0, 0, 0.5]]}}, "values": {"formation_energy_eV_per_atom": -0.566, "energy_above_hull_meV_per_atom": 39, "cohesive_energy_eV_per_atom": 4.43, "band_gap_eV": 0.0, "states_at_fermi_level_per_eV_per_atom": 0.6, "unenhanced_sommerfeld_coefficient_mJ_per_K2_per_mol_of_atoms": 1.4, "density_g_per_cm3": 7.35, "volume_Å3_per_atom": 16.73, "magnetic_order": "ferromagnetic", "kind_of_order_is_decided_in_this_method": false, "net_moment_μB_per_formula_unit": 0.68, "formation_energy_with_spin_orbit_eV_per_atom": -0.566, "band_gap_with_spin_orbit_eV": 0.0, "states_at_fermi_level_with_spin_orbit_per_eV_per_atom": 0.6, "dimensions_of_bonding": 3, "is_polar": false, "nearest_neighbours_Å": {"Ni–Ga": 2.33, "Ni–Sn": 2.5, "Y–Ni": 3.13}, "neighbours": {"Y": "8 Ni at 3.13 Å, 6 Ga (4 at 3.13 and 2 at 3.31 Å) and 2 Sn at 3.31 Å", "Ni1 and Ni2": "4 Ga at 2.38 Å, 4 Ni at 2.90 Å and 4 Y at 3.13 Å [distorted cuboctahedron]", "Ni3": "3 Ga (1 at 2.33 and 2 at 2.50 Å), 2 Sn at 2.50 Å and 4 Y at 3.13 Å", "Ga1": "4 Ni at 2.50 Å, 4 Sn at 2.90 Å and 4 Y at 3.31 Å [distorted cuboctahedron]", "Ga2": "5 Ni (1 at 2.33 and 4 at 2.38 Å) and 4 Y at 3.13 Å", "Sn": "4 Ni at 2.50 Å, 4 Ga at 2.90 Å and 4 Y at 3.31 Å [distorted cuboctahedron]"}, "shortest_distances_of_other_pairs_Å": {"Ga–Ga": 3.76}, "lowest_mixture_of_other_formulas": [{"formula": "YNi3Ga2", "space_group": "P-62m", "share_of_atoms": 0.3, "formation_energy_eV_per_atom": -0.566, "structure_is_by_analogy": true}, {"formula": "YNiSn", "space_group": "Pnma", "share_of_atoms": 0.3, "formation_energy_eV_per_atom": -0.708, "structure_is_from": "the Materials Project"}, {"formula": "Y2Ni3Ga5", "space_group": "Ibam", "share_of_atoms": 0.25, "formation_energy_eV_per_atom": -0.649, "structure_is_from": "Alexandria"}, {"formula": "NiGa", "space_group": "P6/mmm", "share_of_atoms": 0.15, "formation_energy_eV_per_atom": -0.402, "structure_is_by_analogy": true}], "energy_above_that_mixture_meV_per_atom": 39}, "notes_on_the_results": {"notes": ["The formation energy is relative to hcp Y (ferromagnetic in r²SCAN, unlike the real metal; the moments lower that metal by about 40 meV per Y atom), ferromagnetic fcc Ni, α-Ga and grey Sn.", "The YNi₃Ga₂ in the mixture lies 14 meV per atom below a measured form, which is in space group P6/mmm (COD 1523637).", "The NiGa in the mixture lies 41 meV per atom below a measured form, which is in space group Pm-3m (COD 1523760).", "The magnetic order is undecided, since the lowest states are too close to rank with confidence. DFT often gives a metal weak moments that the real one lacks, so this one's may not be real."]}, "run_times": {"relaxation_and_ground_state": ["The learned potential PET-OMat, first guess at the structure, which DFT may not use (10 atoms): 11 s on 4 vCPUs (AMD EPYC).", "r²SCAN single point, 11 runs: from 11 s (10 atoms, 196 k-points, light settings) to 98 s (20 atoms, 98 k-points, spin-polarised, light settings) on 4 vCPUs (AMD EPYC), summing to 6.3 min.", "r²SCAN single point, 9 runs (spin-polarised): from 20 s (10 atoms, 576 k-points) to 69 s (40 atoms, 50 k-points, light settings) on 16 vCPUs (AMD EPYC), summing to 5.8 min.", "r²SCAN relaxation, 2 runs (10 atoms, 5 steps): 14 s (256 k-points) and 19 s (576 k-points) on 16 vCPUs (AMD EPYC).", "r²SCAN single point (20 atoms, 100 k-points, spin-polarised, light settings): 90 s on 16 vCPUs (AMD EPYC).", "r²SCAN single point with band energies (10 atoms, 576 k-points, bands at 148 k-points, spin-polarised): 1.9 min on 16 vCPUs (Intel Xeon).", "r²SCAN single point with density of states (10 atoms, 147 k-points, 1,176-point k-mesh for the density of states, spin-polarised): 19 s on 16 vCPUs (AMD EPYC).", "r²SCAN+SOC single point with density of states (10 atoms, 147 k-points, 1,176-point k-mesh for the density of states): 51 s on 16 vCPUs (AMD EPYC).", "Together these used 3.3 vCPU-hours."]}}